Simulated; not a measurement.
{"series": "TiCl* + H* → Ti* + HCl*, on the clean faces of conductors", "what_changes": "the face", "about": "These values are gathered from the members' own records, and the series may have further members that aren't given here. A pair of members is compared in the methods that have both. The methods disagree on it if two put it in opposite orders, each by more than any stated margin, and it's otherwise too close to tell if one is within that margin. Signs are counted likewise. A percentage is null where the mean size is within the margin. Agreement between methods doesn't show that they're right.", "quantities": [{"quantity": "the reaction's energy, in eV", "methods_and_checks": ["Plane-wave PAW DFT. rev-vdW-DF2 made the structures and vibrations, from starts that learned potentials proposed, and r²SCAN+rVV10, optB88-vdW and RPBE are single points on those structures. optB88-vdW is close kin to rev-vdW-DF2, so their agreement shows little, and RPBE has no dispersion, so it binds large fragments too weakly. A star marks what is adsorbed. Each fragment is alone in its cell on a clean face, where a film that grows is crowded and rough. Energies are electronic, with no zero-point energy unless they say so. Against 9 binding energies of H, O and small molecules on Ru, Rh and Ir, derived from measurements, the mean absolute error was 0.33 eV (29% of the mean size) in rev-vdW-DF2, 0.49 (43%) in r²SCAN+rVV10, 0.33 (29%) in optB88-vdW and 0.29 (25%) in RPBE. In rev-vdW-DF2, all of them were too strong. RPBE's error is mostly that of NH₃ and two alkanes, which it binds too weakly or not at all. In rev-vdW-DF2, 7 differences between them of over 0.2 eV (0.61 on average) were 25% off, and 100% had the right sign. So rev-vdW-DF2 missed our pass mark (0.2 eV and 25%, with differences under 50% off and 85% right in sign). Trends between faces are barely tested. No measured case had a halogen, a precursor or a large ligand, or was on Mo or a compound. In all 26 whole reactions that were checked against tabulated enthalpies (of metal halides, carbonyls and RuO₄), all four methods put the way from the gaseous precursor to the film too far uphill, by a mean 1.6 to 1.9 eV a molecule (47% to 57% of the mean size). Their spread doesn't show this error, and how it's shared among the steps is unknown."], "members": [{"member": "Al₃Ti(110)", "rev-vdW-DF2": 2.24, "r²SCAN+rVV10": 2.44, "optB88-vdW": 2.27, "RPBE": 2.15}, {"member": "C49-TiSi₂(021)", "rev-vdW-DF2": 2.34, "r²SCAN+rVV10": 2.53, "optB88-vdW": 2.37, "RPBE": 2.19}, {"member": "C54-TiSi₂(111)", "rev-vdW-DF2": 2.18, "r²SCAN+rVV10": 2.22, "optB88-vdW": 2.22, "RPBE": 2.06}, {"member": "TiSi(210)", "rev-vdW-DF2": 2.3, "r²SCAN+rVV10": 2.42, "optB88-vdW": 2.32, "RPBE": 2.18}, {"member": "Ti₅Si₃(0001)", "note": "TiCl* has no spin in r²SCAN+rVV10, which would make the slab a stronger magnet. Its energy includes rev-vdW-DF2's change with spin less the clean slab's, of -0.07 eV. H* has no spin in r²SCAN+rVV10, which would make the slab a stronger magnet. Its energy includes rev-vdW-DF2's change with spin less the clean slab's, of -0.03 eV. H* had the program's warning on its electronic state: changed order, unconfirmed state. Ti* has no spin in r²SCAN+rVV10, which would make the slab a stronger magnet. Its energy includes rev-vdW-DF2's change with spin less the clean slab's, of -0.09 eV. HCl* has no spin in r²SCAN+rVV10, which would make the slab a stronger magnet. Its energy includes rev-vdW-DF2's change with spin less the clean slab's, of -0.01 eV. HCl* had the program's warning on its electronic state: unconfirmed state.", "rev-vdW-DF2": 3.29, "r²SCAN+rVV10": 3.5, "optB88-vdW": 3.32, "RPBE": 3.13}, {"member": "γ-TiAl(110)", "note": "TiCl* has a moment, but r²SCAN+rVV10 would make the whole slab a magnet. So that method ran without spin, and its energy includes rev-vdW-DF2's change with spin, of -0.03 eV. Ti* has a moment, but r²SCAN+rVV10 would make the whole slab a magnet. So that method ran without spin, and its energy includes rev-vdW-DF2's change with spin, of -0.03 eV.", "rev-vdW-DF2": 2.53, "r²SCAN+rVV10": 2.76, "optB88-vdW": 2.58, "RPBE": 2.42}]}, {"quantity": "the barrier, as the rise from the reactants to the highest of them, the top and the products, in eV"}]}